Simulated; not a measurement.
{"material": "amorphous SiO₂/largely crystalline HfO₂ with an oxide layer of 75% Ti and 25% Ho", "family": "dipole layers between amorphous silica and largely crystalline hafnia", "design": {"dopant": "Ho", "codopant": "Ti", "share": 75}, "added_cations_1e14_per_cm2": {"Ho": 1.81, "Ti": 5.44}, "method": "Learned potentials made this structure. NEP89 quenched the two films, and PET-MAD relaxed them, and then, with every mass set to 25 u, melted the middle of the stack at 5000 K, held it at 3200 K for 4.5 ps, cooled it to 1400 K in 9 ps and then to 100 K, and relaxed it. r²SCAN in our DFT code at 500 eV (PAW, Γ point, dipole correction) then relaxed it for up to 12 steps, towards 0.12 eV/Å. Atoms tagged 0 stayed where the potentials put them, and those tagged 2 moved as one body. The undoped stacks' and crystalline oxides' values were calculated beforehand in our DFT code, with the same PAW files. A threshold shift is the vacuum step of a blank, which is the same stack with a layer of HfO₂, less this stack's. The learned potential is poor for open 4f shells, so it melted Y in place of Ho, and only the DFT relaxation tells the two apart. There Ho is trivalent, with its 4f electrons held in the core, so their levels are left out of the gap.", "check_against_measurements": "This method missed its check: for six elements, differences between mean shifts were 0.32 V off, where 0.25 was allowed and predicting no change gives 0.44. That supports a large change's direction, and not its size. The other quantities are unchecked. No measured shift was compared for Ho. Measured with Ti alone, in other stacks: about +0.25 V for 1 nm of its oxide (Maeng et al., Applied Physics Letters 96, 082905, 2010).", "limits": "There is no silicon channel, gate metal or fixed charge, and the layer was put at the interface by hand. The potentials have no explicit long-range electrostatics. PET-MAD's energies favour large dipoles more than r²SCAN's do, so it probably exaggerates differences between layers. The slab's free faces can set its gap. The melt's height is fixed by an assumed volume for each oxide, which the added thickness mostly repeats.", "note": "This is one small glass. Its step scatters from glass to glass by 0.6 to 1.2 V, depending on the layer, so only the mean of many is a prediction. A state's shares are as our DFT code divides it among the atoms, and another division would give other shares.", "caution": "Some of these results are doubtful; see the notes after them.", "zero_of_the_shifts": "The blank only adds HfO₂ to HfO₂, which should shift nothing, yet its vacuum step lies 0.26 ± 0.05 V from that of the stack with no layer, for an unknown cause. So the zero of these shifts is unsure by about that much, and those from the blank were mostly more negative than the measured ones. This layer's mean shift is negative from the blank and positive from the stack with no layer, so the calculation doesn't show which way it moves a threshold.", "threshold_shift_of_all_cells_V": {"mean": -0.212, "standard_error": 0.063, "cells": 127, "mean_from_the_stack_with_no_layer": 0.057}, "r2SCAN": {"vacuum_step_hafnia_less_silica_eV": -2.09, "slab_gap_eV": 3.355, "highest_filled_state_shares": {"O": 0.93, "Si": 0.0, "Hf": 0.0, "Ti": 0.04, "Ho": 0.03}, "lowest_empty_state_shares": {"O": 0.2, "Si": 0.0, "Hf": 0.02, "Ti": 0.77, "Ho": 0.0}, "threshold_shift_V": 0.628, "largest_force_left_eV_per_angstrom": 0.084, "dopants": {"Ho": {"effective_coordination_number": 5.11, "oxygen_bond_angstrom": 2.269, "share_of_its_oxygens_on_Si": 0.17, "share_of_its_oxygens_on_Hf": 0.58}, "Ti": {"effective_coordination_number": 4.48, "oxygen_bond_angstrom": 1.874, "share_of_its_oxygens_on_Si": 0.29, "share_of_its_oxygens_on_Hf": 0.58}}, "Si_O_Si_bridges": 44, "oxygens_on_one_Si": 8, "O_O_bonds": 0}, "structure_from_the_learned_potentials": {"cell_angstrom": [10.5, 10.5, 29.0], "elements": "O Si O O O O O O O O O O O Si Si Si O O Si Si O O O O Si Si O Si Si O Si O Si O O O O Si O Si Si O O O Si O O O O O Si O O O O O O O Si O Si O Si O O Si Si Si Si O O O Hf O O Hf Hf O O O O O O O O O O O O Hf O O O Hf O Hf O O O O O O Hf O Hf O O Hf Hf Hf O O Hf O O O Hf Hf O O O O Hf O Hf Hf O Hf O Hf O Hf O O Hf Hf O O O Hf O O O Hf Ti O O O Ti O O Ho O O O O Ho Ti Ti O O O Ti Ti O O O", "tags": "01100111000100001100110111110001100100111000001010010110000111100011001111121122222111212221111211212221112211212222112211212122112221122211121211111111111111111111111", "positions_angstrom": [[9.02, 7.674, 6.05], [8.091, 7.875, 12.156], [3.176, 7.65, 10.644], [6.569, 7.898, 8.66], [5.704, 0.952, 7.701], [5.303, 7.354, 14.752], [7.026, 6.668, 12.273], [2.72, 1.737, 9.653], [7.184, 9.766, 6.112], [5.627, 4.313, 5.484], [6.888, 3.154, 7.368], [1.306, 3.068, 11.436], [9.786, 10.264, 6.009], [10.114, 6.482, 6.388], [3.222, 9.884, 6.33], [6.782, 3.162, 5.74], [9.269, 7.363, 13.158], [0.523, 6.084, 14.688], [4.653, 4.762, 6.749], [9.652, 3.538, 6.024], [5.527, 5.989, 10.245], [0.802, 7.637, 10.655], [3.261, 10.345, 7.882], [5.908, 2.657, 9.724], [5.892, 5.65, 11.77], [2.004, 6.765, 9.898], [1.851, 9.937, 10.195], [9.783, 5.879, 13.69], [9.175, 4.836, 8.646], [6.327, 1.685, 5.25], [5.993, 0.391, 6.177], [6.886, 10.033, 10.171], [1.981, 8.663, 11.176], [0.166, 2.249, 5.883], [3.303, 5.57, 6.325], [10.336, 5.034, 12.415], [5.41, 5.811, 7.715], [2.508, 6.942, 6.742], [4.972, 9.883, 12.258], [5.714, 2.759, 11.32], [7.703, 8.849, 9.373], [2.224, 7.022, 8.334], [3.272, 8.268, 6.249], [9.987, 6.098, 7.98], [8.67, 9.215, 6.54], [1.891, 0.118, 5.708], [8.472, 8.034, 10.569], [4.352, 3.371, 7.586], [6.442, 1.438, 11.955], [10.084, 5.055, 5.577], [0.534, 0.724, 6.412], [9.831, 4.32, 10.021], [1.067, 7.062, 6.03], [2.641, 1.058, 12.279], [6.412, 4.109, 11.88], [8.748, 9.251, 8.162], [8.274, 3.358, 5.168], [9.363, 3.619, 7.607], [5.638, 2.512, 8.174], [4.112, 2.961, 11.536], [6.455, 10.308, 11.741], [4.554, 5.909, 12.61], [0.542, 4.443, 11.085], [4.597, 10.316, 5.61], [0.81, 0.624, 8.041], [6.348, 6.304, 8.915], [2.684, 2.254, 11.202], [4.498, 6.067, 14.21], [2.168, 0.381, 8.931], [7.698, 5.417, 8.91], [5.342, 1.454, 18.717], [1.759, 5.249, 10.341], [0.376, 7.657, 18.308], [9.203, 8.899, 18.2], [7.358, 8.844, 20.012], [2.039, 0.791, 23.399], [1.941, 10.203, 19.79], [1.563, 6.392, 17.154], [3.788, 7.19, 23.831], [3.788, 9.997, 23.772], [7.287, 9.999, 23.779], [7.29, 1.94, 23.83], [3.789, 4.747, 23.777], [8.98, 3.706, 18.237], [7.565, 3.509, 20.25], [3.497, 6.203, 19.862], [9.029, 4.794, 21.823], [1.805, 9.142, 18.122], [9.038, 7.515, 22.015], [9.038, 0.793, 23.402], [5.537, 10.042, 21.818], [5.587, 7.562, 18.707], [7.035, 5.81, 16.902], [5.574, 9.915, 19.479], [0.304, 8.876, 20.175], [2.039, 6.042, 23.404], [0.419, 6.198, 19.78], [5.605, 4.019, 18.598], [9.028, 10.042, 21.817], [1.886, 3.661, 18.106], [7.287, 4.75, 23.785], [5.538, 4.794, 21.822], [5.54, 0.792, 23.403], [7.287, 0.784, 19.878], [5.373, 5.672, 19.742], [3.801, 9.326, 20.209], [3.789, 1.938, 23.829], [0.29, 3.378, 22.304], [0.167, 2.444, 18.22], [2.012, 4.924, 19.741], [2.037, 4.789, 21.821], [8.698, 5.098, 14.652], [3.791, 8.627, 22.3], [2.04, 2.263, 22.012], [5.539, 7.515, 22.018], [2.036, 10.038, 21.816], [5.002, 7.888, 16.646], [9.118, 5.026, 19.756], [0.287, 9.997, 23.769], [0.29, 7.19, 23.829], [2.834, 1.083, 18.557], [0.273, 0.946, 19.648], [0.29, 8.627, 22.299], [10.31, 3.436, 16.258], [7.289, 3.383, 22.306], [9.021, 10.308, 19.691], [7.29, 7.191, 23.832], [3.79, 3.378, 22.303], [0.247, 3.604, 20.132], [7.207, 2.43, 18.638], [0.291, 1.938, 23.828], [9.038, 6.044, 23.407], [5.541, 2.265, 22.017], [7.409, 6.128, 19.844], [7.624, 7.492, 18.25], [5.54, 6.043, 23.407], [9.039, 2.266, 22.015], [0.288, 4.748, 23.774], [4.643, 9.762, 17.561], [2.857, 10.346, 16.742], [3.582, 3.495, 20.158], [2.039, 7.512, 22.014], [3.09, 8.453, 15.951], [7.288, 8.632, 22.303], [5.491, 4.536, 16.587], [2.95, 6.092, 14.691], [4.422, 5.929, 17.08], [7.025, 8.667, 16.692], [3.931, 2.634, 18.515], [9.271, 6.264, 17.89], [0.213, 8.453, 16.1], [2.207, 4.334, 15.878], [1.689, 2.819, 14.455], [3.434, 0.336, 14.895], [9.56, 0.813, 14.679], [8.845, 1.105, 17.893], [8.98, 9.9, 16.137], [0.323, 1.991, 15.19], [1.578, 7.329, 15.586], [1.018, 1.09, 16.705], [2.169, 8.969, 12.752], [5.144, 4.678, 14.807], [3.429, 10.273, 13.188], [8.456, 4.617, 16.428], [7.509, 9.354, 12.6], [7.17, 3.307, 16.538], [4.047, 3.164, 16.754]]}, "structure_after_r2SCAN": {"cell_angstrom": [10.5, 10.5, 29.0], "elements": "O Si O O O O O O O O O O O Si Si Si O O Si Si O O O O Si Si O Si Si O Si O Si O O O O Si O Si Si O O O Si O O O O O Si O O O O O O O Si O Si O Si O O Si Si Si Si O O O Hf O O Hf Hf O O O O O O O O O O O O Hf O O O Hf O Hf O O O O O O Hf O Hf O O Hf Hf Hf O O Hf O O O Hf Hf O O O O Hf O Hf Hf O Hf O Hf O Hf O O Hf Hf O O O Hf O O O Hf Ti O O O Ti O O Ho O O O O Ho Ti Ti O O O Ti Ti O O O", "tags": "01100111000100001100110111110001100100111000001010010110000111100011001111121122222111212221111211212221112211212222112211212122112221122211121211111111111111111111111", "positions_angstrom": [[9.02, 7.674, 6.05], [8.129, 7.928, 12.12], [3.205, 7.665, 10.644], [6.569, 7.898, 8.66], [5.704, 0.952, 7.701], [5.504, 7.655, 14.675], [7.168, 6.635, 12.253], [2.712, 1.744, 9.649], [7.184, 9.766, 6.112], [5.627, 4.313, 5.484], [6.888, 3.154, 7.368], [1.293, 3.096, 11.423], [9.786, 10.264, 6.009], [10.114, 6.482, 6.388], [3.222, 9.884, 6.33], [6.782, 3.162, 5.74], [9.374, 7.528, 13.087], [0.743, 6.375, 14.586], [4.653, 4.762, 6.749], [9.652, 3.538, 6.024], [5.552, 6.0, 10.256], [0.833, 7.635, 10.677], [3.261, 10.345, 7.882], [5.9, 2.676, 9.725], [5.961, 5.683, 11.768], [2.035, 6.782, 9.898], [1.872, 9.934, 10.196], [9.978, 6.097, 13.634], [9.175, 4.836, 8.646], [6.327, 1.685, 5.25], [5.993, 0.391, 6.177], [6.88, 10.067, 10.125], [2.011, 8.669, 11.187], [0.166, 2.249, 5.883], [3.303, 5.57, 6.325], [10.463, 5.16, 12.406], [5.41, 5.811, 7.715], [2.508, 6.942, 6.742], [4.935, 9.933, 12.139], [5.701, 2.779, 11.318], [7.693, 8.868, 9.35], [2.224, 7.022, 8.334], [3.272, 8.268, 6.249], [9.987, 6.098, 7.98], [8.67, 9.215, 6.54], [1.891, 0.118, 5.708], [8.485, 8.081, 10.539], [4.352, 3.371, 7.586], [6.441, 1.461, 11.947], [10.084, 5.055, 5.577], [0.534, 0.724, 6.412], [9.835, 4.367, 10.04], [1.067, 7.062, 6.03], [2.566, 1.068, 12.261], [6.389, 4.12, 11.903], [8.748, 9.251, 8.162], [8.274, 3.358, 5.168], [9.363, 3.619, 7.607], [5.638, 2.512, 8.174], [4.097, 2.953, 11.544], [6.445, 10.34, 11.682], [4.658, 6.083, 12.61], [0.576, 4.494, 11.064], [4.597, 10.316, 5.61], [0.81, 0.624, 8.041], [6.348, 6.304, 8.915], [2.662, 2.27, 11.192], [4.714, 6.336, 14.192], [2.168, 0.381, 8.931], [7.698, 5.417, 8.91], [5.608, 1.744, 18.646], [1.804, 5.255, 10.306], [0.654, 7.964, 18.254], [9.486, 9.211, 18.132], [7.654, 9.163, 19.946], [2.325, 1.124, 23.328], [2.214, 10.522, 19.719], [1.799, 6.682, 17.096], [4.074, 7.522, 23.76], [4.074, 10.329, 23.7], [7.572, 10.331, 23.708], [7.576, 2.273, 23.758], [4.074, 5.08, 23.705], [9.258, 4.01, 18.176], [7.856, 3.826, 20.181], [3.777, 6.514, 19.824], [9.314, 5.126, 21.752], [2.082, 9.441, 18.066], [9.323, 7.848, 21.944], [9.323, 1.126, 23.33], [5.823, 10.374, 21.746], [5.866, 7.942, 18.652], [7.311, 6.104, 16.884], [5.843, 10.214, 19.39], [0.584, 9.196, 20.109], [2.324, 6.374, 23.332], [0.703, 6.512, 19.73], [5.863, 4.305, 18.567], [9.313, 10.375, 21.746], [2.139, 3.978, 18.039], [7.572, 5.082, 23.714], [5.823, 5.126, 21.751], [5.825, 1.125, 23.332], [7.559, 1.099, 19.817], [5.648, 6.014, 19.643], [4.078, 9.652, 20.133], [4.074, 2.27, 23.758], [0.575, 3.711, 22.232], [0.445, 2.747, 18.156], [2.287, 5.239, 19.673], [2.322, 5.122, 21.75], [8.918, 5.347, 14.639], [4.076, 8.96, 22.229], [2.325, 2.596, 21.94], [5.824, 7.847, 21.947], [2.322, 10.371, 21.745], [5.266, 8.21, 16.572], [9.396, 5.342, 19.69], [0.572, 10.33, 23.698], [0.575, 7.522, 23.758], [3.09, 1.396, 18.481], [0.547, 1.259, 19.58], [0.575, 8.959, 22.228], [10.589, 3.721, 16.191], [7.574, 3.716, 22.235], [9.295, 10.622, 19.62], [7.576, 7.524, 23.76], [4.075, 3.711, 22.232], [0.526, 3.925, 20.068], [7.471, 2.736, 18.589], [0.576, 2.271, 23.757], [9.323, 6.376, 23.335], [5.826, 2.598, 21.946], [7.68, 6.447, 19.772], [7.904, 7.817, 18.187], [5.825, 6.375, 23.336], [9.324, 2.599, 21.944], [0.573, 5.08, 23.703], [4.9, 10.084, 17.458], [3.095, 10.63, 16.666], [3.831, 3.79, 20.092], [2.324, 7.845, 21.942], [3.325, 8.721, 15.904], [7.574, 8.965, 22.232], [5.755, 4.838, 16.564], [3.194, 6.335, 14.74], [4.739, 6.261, 17.1], [7.305, 8.975, 16.617], [4.197, 2.939, 18.454], [9.549, 6.586, 17.852], [0.474, 8.764, 16.041], [2.405, 4.598, 15.838], [1.952, 3.105, 14.389], [3.57, 0.553, 14.792], [9.842, 1.064, 14.614], [9.114, 1.4, 17.826], [9.243, 10.194, 16.093], [0.582, 2.268, 15.112], [1.812, 7.604, 15.514], [1.274, 1.391, 16.645], [2.204, 8.988, 12.769], [5.448, 4.997, 14.795], [3.455, 10.334, 13.146], [8.706, 4.9, 16.401], [7.47, 9.376, 12.559], [7.414, 3.599, 16.514], [4.282, 3.504, 16.702]]}, "notes_on_the_results": {"known_limit": "Where our DFT code holds a lanthanide's 4f shell in the core, it uses pslibrary's PAW files with an added f projector. That projector was set by agreement with VASP, so a repeat in VASP isn't wholly independent. "}, "run_times": ["melt and quench of 2 cells with the learned potential PET-MAD, 64 runs (167 atoms): 1,998 to 6,622 s each on 4 vCPUs (AMD EPYC, Intel Xeon).", "r²SCAN relaxation in our DFT code, 128 runs (167 atoms): 124 to 1,223 s each on 16 vCPUs (AMD EPYC, Intel Xeon).", "HSE06 single point in our DFT code, 4 runs (167 atoms): 518 to 1,206 s each on 16 vCPUs (AMD EPYC, Intel Xeon)."]}